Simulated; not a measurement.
{"material": "amorphous Ge₃₂Sb₅Te₆₃", "family": "selector and phase-change alloys", "design": {"base": "Te", "second": "Sb", "second_percent": 5, "third": "Ge", "third_percent": 32, "fourth": null, "fourth_percent": 0}, "nominal_atomic_percent": {"Ge": 32.0, "Sb": 5.0, "Te": 63.0}, "method": "One cell of this glass, which learned potentials quenched from the melt and DFT then relaxed. One cell's values scatter about the glass's. The melts were cooled under a load, which was chosen to bring six trial glasses near their measured densities. So fast a quench leaves more disorder than a real glass has, and the composition may really crystallise or unmix. VASP then calculated the cells in r²SCAN+rVV10 at one k-point, without spin. A cell counts as relaxed if no force is over 0.15 eV/Å. A learned potential proposes how the ions follow a strain or a field, and directions in which it slides are pinned. That can leave one cell's modulus a fifth too high. The moduli are Voigt's averages, an upper bound. Neighbours are counted within 0.4 Å of the sum of their covalent radii but not across four-membered rings, and their means are over the atoms. The mean bond length averages each kind of bond's median. The formation energy is from the elements' crystals and molecules, whose runs had their own cutoff and k-meshes, with no correction. The electrons' responses are plain r²SCAN's. The spectrum is of independent electrons on a finer mesh, with the empty bands raised by HSE06's shift. Tauc's line is fitted where α is 100,000 to 400,000 per cm. The index is at 1550 nm, from that spectrum alone. The index leaves out the defects' absorption, below the Tauc gap or under 0.25 eV in r²SCAN. A nearly gapless cell's index can be a fifth from the others'.", "check_against_measurements": {"summary": "Against measurements on chalcogenide films and glasses, this method's mean error, and its root-mean-square error in a change, were: density 3% low and 4% (32 cases, and 1 with no value); Young's modulus 14% low and 20% (32 cases); index 7% high and 11% (18 cases); dielectric constant κ 4% high and 24% (8 cases, and 2 with no value); Tauc gap 22% low and 29% (27 cases). Over amorphous materials of all sorts, they were 1% high and 2% for 50 bond lengths, and 1% high and 13% for 53 coordination numbers. Between like materials the Tauc gap did no better than predicting no change. There were too few cases to judge dielectric constant κ. No formation energy or thermal conductivity was compared.", "properties": {"density": {"bar": "met", "least_change_taken_as_resolved": "10%"}, "Young's modulus": {"bar": "missed, with an error in a change of 20%, against a bar of 13% and 44% for predicting no change", "least_change_taken_as_resolved": "22%"}, "refractive index": {"bar": "missed, with an error in a change of 11%, against a bar of 3.5% and 22% for predicting no change", "least_change_taken_as_resolved": "13%"}, "mean bond length": {"bar": "missed, with an error in a change of 2.7% among films, against a bar of 2% and 22% for predicting no change", "least_change_taken_as_resolved": "4%"}, "mean coordination number": {"bar": "missed, with an error in a change of 13% (15% among films), against a bar of 10% and 69% for predicting no change", "least_change_taken_as_resolved": "17%"}}, "failed": {"Tauc gap, between like materials": "an error in a change of 29%, against a bar of 9% and 24% for predicting no change"}}, "atoms_in_the_cell": {"Ge": 32, "Sb": 6, "Te": 64}, "density_g_per_cm3": 5.494, "youngs_modulus_gpa": 21.466, "mean_coordination": 2.824, "mean_bond_length_angstrom": 2.746, "formation_energy_ev_per_atom": 0.042, "static_dielectric_constant": 33.834, "refractive_index": 4.635, "tauc_gap_ev": 0.617, "bulk_modulus_gpa": 18.426, "shear_modulus_gpa": 8.219, "electronic_dielectric_constant": 16.974, "hse06_gap_between_levels_at_gamma_ev": 0.689, "failures": [], "structure_from_the_learned_potential": {"cubic_cell_side_angstrom": 14.879, "positions_angstrom": {"Ge": [[8.318, 7.539, 1.148], [12.168, 2.873, 5.604], [8.289, 0.476, 13.468], [8.634, 3.446, 7.11], [0.356, 3.33, 1.023], [14.317, 11.933, 8.337], [10.071, 6.677, 9.688], [6.132, 7.569, 10.336], [3.799, 4.389, 9.062], [11.91, 6.524, 0.837], [4.272, 2.859, 0.626], [0.419, 13.168, 4.685], [10.834, 10.257, 7.56], [0.684, 12.48, 11.837], [4.825, 6.839, 14.254], [11.915, 14.205, 3.353], [5.218, 9.28, 2.164], [4.831, 0.416, 0.001], [10.004, 3.12, 10.839], [1.537, 7.1, 7.745], [5.396, 12.819, 7.546], [8.234, 10.128, 4.092], [7.737, 11.391, 0.741], [2.835, 9.491, 8.736], [13.822, 6.444, 5.791], [14.622, 5.734, 12.666], [2.647, 6.324, 0.475], [8.751, 13.493, 1.653], [0.954, 14.68, 1.27], [0.404, 3.314, 7.424], [7.016, 4.318, 12.901], [0.462, 12.345, 0.743]], "Sb": [[7.98, 11.193, 9.865], [4.384, 2.103, 6.046], [12.152, 0.844, 12.413], [2.682, 8.956, 12.637], [2.517, 0.597, 9.318], [8.122, 0.926, 4.709]], "Te": [[1.715, 0.826, 6.614], [10.564, 1.956, 14.582], [5.951, 9.282, 14.508], [7.215, 0.803, 1.376], [2.823, 11.37, 0.028], [9.33, 8.145, 7.437], [4.383, 8.904, 6.298], [13.473, 7.784, 2.492], [0.73, 8.242, 5.44], [9.065, 0.926, 7.368], [3.108, 3.006, 2.972], [5.904, 6.501, 8.007], [14.573, 14.098, 10.018], [13.709, 12.159, 13.632], [2.767, 5.853, 3.029], [12.651, 3.174, 10.883], [11.156, 13.976, 0.67], [8.406, 7.868, 11.545], [2.229, 6.743, 10.792], [9.243, 13.094, 4.212], [1.443, 3.052, 10.161], [0.756, 10.025, 10.85], [2.644, 9.428, 2.471], [14.505, 0.597, 3.355], [6.774, 7.613, 3.448], [12.978, 1.52, 7.613], [4.862, 9.849, 10.58], [2.804, 4.904, 6.584], [5.221, 2.015, 8.735], [9.901, 5.516, 2.065], [5.473, 14.378, 5.37], [9.776, 9.868, 1.712], [3.35, 14.648, 2.289], [12.26, 10.48, 5.407], [9.953, 11.995, 11.791], [13.087, 4.502, 14.545], [6.123, 11.554, 3.019], [10.718, 4.838, 6.506], [12.256, 10.702, 9.692], [13.959, 5.969, 8.35], [6.65, 10.552, 6.864], [6.186, 4.806, 0.603], [4.756, 5.67, 11.752], [7.446, 12.596, 13.037], [2.827, 12.171, 7.847], [12.982, 13.206, 6.305], [12.683, 7.281, 11.694], [14.252, 4.125, 4.583], [2.32, 4.056, 14.059], [11.671, 7.513, 4.606], [2.865, 11.064, 5.111], [11.353, 8.333, 13.879], [9.243, 12.337, 7.586], [9.713, 0.481, 10.917], [10.844, 1.891, 3.564], [6.352, 13.554, 9.881], [6.228, 1.867, 12.372], [14.231, 11.384, 2.843], [0.197, 1.24, 14.156], [6.878, 3.844, 5.272], [9.692, 4.398, 13.16], [2.971, 13.288, 12.691], [8.137, 4.566, 9.476], [0.585, 7.703, 14.472]]}}, "structure_relaxed_by_dft": {"cubic_cell_side_angstrom": 15.025, "positions_angstrom": {"Ge": [[8.383, 7.605, 1.155], [12.27, 2.898, 5.593], [8.461, 0.409, 13.662], [8.685, 3.415, 7.136], [0.425, 3.518, 1.119], [14.499, 12.102, 8.278], [10.261, 6.647, 9.751], [6.29, 7.691, 10.427], [3.625, 4.416, 9.165], [11.951, 6.579, 0.896], [4.247, 2.936, 0.61], [0.368, 13.202, 4.806], [11.056, 10.306, 7.609], [0.676, 12.641, 11.961], [4.911, 7.016, 14.385], [12.048, 14.293, 3.341], [5.283, 9.338, 2.113], [4.826, 0.449, 15.017], [10.015, 3.144, 10.929], [1.578, 7.089, 7.696], [5.565, 12.827, 7.642], [8.213, 10.117, 4.148], [7.801, 11.446, 0.74], [2.977, 9.435, 8.892], [13.795, 6.518, 5.845], [14.758, 5.932, 12.8], [2.664, 6.415, 0.356], [8.763, 13.595, 1.645], [0.99, 14.862, 1.378], [0.342, 3.269, 7.417], [7.052, 4.341, 13.172], [0.52, 12.54, 0.756]], "Sb": [[8.171, 11.307, 10.094], [4.396, 2.076, 6.089], [12.258, 1.053, 12.633], [2.678, 9.098, 12.814], [2.456, 0.541, 9.392], [8.183, 0.787, 4.765]], "Te": [[1.736, 0.754, 6.689], [10.467, 2.125, 14.733], [6.188, 9.473, 14.611], [7.224, 0.764, 1.396], [2.882, 11.581, 0.038], [9.581, 8.167, 7.459], [4.513, 8.913, 6.464], [13.357, 7.998, 2.565], [0.622, 8.26, 5.48], [9.086, 0.874, 7.423], [3.094, 3.101, 2.971], [5.947, 6.613, 8.116], [14.707, 14.218, 10.08], [13.858, 12.433, 13.803], [2.732, 5.968, 2.92], [12.648, 3.329, 11.026], [11.159, 14.188, 0.657], [8.632, 7.93, 11.558], [2.434, 6.917, 10.969], [9.316, 13.14, 4.177], [1.27, 2.999, 10.126], [0.789, 10.181, 11.009], [2.71, 9.475, 2.455], [14.67, 0.531, 3.495], [6.799, 7.632, 3.433], [13.077, 1.574, 7.595], [5.005, 9.947, 10.732], [2.876, 4.863, 6.589], [5.132, 2.093, 8.807], [9.92, 5.535, 2.096], [5.547, 14.423, 5.507], [9.829, 9.954, 1.736], [3.415, 14.864, 2.339], [12.384, 10.628, 5.403], [10.272, 12.22, 11.812], [13.263, 4.638, 14.719], [6.147, 11.581, 3.104], [10.732, 4.815, 6.418], [12.527, 10.817, 9.715], [14.166, 6.0, 8.386], [6.854, 10.583, 6.951], [6.146, 4.908, 0.647], [4.989, 5.779, 11.929], [7.74, 12.485, 13.14], [3.018, 12.163, 7.938], [13.011, 13.37, 6.347], [12.681, 7.374, 11.836], [14.257, 4.271, 4.507], [2.308, 4.114, 14.136], [11.6, 7.701, 4.733], [2.918, 11.079, 5.259], [11.497, 8.451, 14.09], [9.414, 12.341, 7.702], [9.922, 0.45, 11.085], [10.944, 1.803, 3.619], [6.546, 13.672, 9.926], [6.42, 1.869, 12.603], [14.406, 11.506, 2.806], [0.103, 1.333, 14.506], [6.935, 3.755, 5.283], [9.727, 4.513, 13.256], [2.93, 13.532, 12.867], [8.212, 4.624, 9.49], [0.572, 7.872, 14.612]]}}, "run_times": ["melt and quench on a learned NEP in LAMMPS, and an anneal on PET-MAD-S 1.6, 6 runs (98 to 102 atoms): 784 to 1,367 s each on 4 vCPUs (AMD EPYC).", "r²SCAN+rVV10 relaxation in VASP, 6 runs (98 to 102 atoms): 560 to 3,767 s each on 16 vCPUs (AMD EPYC, Intel Xeon).", "r²SCAN response to a field in VASP, 3 runs (98 to 102 atoms): 2,365 to 2,916 s each on 16 vCPUs (AMD EPYC).", "r²SCAN+rVV10 force constants in VASP, 3 runs (98 to 102 atoms): 559 to 620 s each on 16 vCPUs (AMD EPYC, Intel Xeon).", "r²SCAN+rVV10 elastic constants in VASP, 6 runs (98 to 102 atoms): 844 to 2,329 s each on 16 vCPUs (AMD EPYC, Intel Xeon).", "HSE06 levels in VASP, 4 runs (98 to 102 atoms): 150 to 270 s each on 16 vCPUs (AMD EPYC, Intel Xeon).", "r²SCAN optical spectrum in VASP, 4 runs (98 to 102 atoms): 568 to 1,004 s each on 16 vCPUs (AMD EPYC, Intel Xeon).", "r²SCAN response to a field in VASP, with no result: 138 s on 16 vCPUs (AMD EPYC)."]}